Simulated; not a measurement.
{"formula": "Cr5Ge3", "space_group": "I4/mcm", "property": "surface energy and work function", "of": {"face": "(1 1 0)", "terminations": ["2 Ge, with Cr2Ge at 1.10 Å beneath it as cut", "Cr2Ge, with 2 Cr at 1.02 Å beneath it as cut"]}, "method": {"name": "r²SCAN on a slab", "program": "dft", "known_error": "In our r²SCAN tests on four faces of Fe and Ni, work functions were 0.25 to 1.0 eV too low, and Fe's mean surface energy matched measurement; other magnets' are untested."}, "notes": ["The slab was started in the crystal's magnetic order, and no other was tried at the face.", "The surface stress is rough: in our test on one face of a metal, it went from 0.8 to 1.9 N/m with the mesh and the thickness.", "The moments are sizes, for each element's outermost atoms, however deep those lie. Each is within a sphere whose radius is about 0.4 of its atom's shortest bond, so a change in that bond at the face changes the value by that alone.", "The cut breaks 35.1 Cr–Ge (2.58 to 2.72 Å) bonds per nm², for the two new faces together.", "The slab's two sides differ, so its energy and stress are their means, and any pair of numbers is in the order of the terminations.", "The slab is bare and stoichiometric. A learned potential (PET-OMat) chose its cut and starting positions, from which r²SCAN relaxed it, with its middle held. A reconstruction may have been missed, and no other thickness was tried.", "The remaining notes are on the crystal's structure and ground state.", "r²SCAN can give a metal moments that are too large, or that the real one lacks, and can choose the wrong order.", "r²SCAN's large moments on Cr made several metals' volumes over 5% too large in our tests."], "caution": "The crystal's structure or ground state is in some doubt; see the notes after the results.", "structure": {"cell": {"a": 9.737, "c": 4.964}, "sites": [["Cr", "4b", 0, 0.5, 0.25], ["Cr", "16k", 0.0761, 0.2319, 0], ["Ge", "4a", 0, 0, 0.25], ["Ge", "8h", 0.1668, 0.6668, 0]], "relaxed_in": "r²SCAN", "starting_structure": "a calculated one from the Materials Project", "slab": {"atoms": 32, "thickness_A": 13.8, "surface_cell": {"a": 4.96, "b": 7.32, "gamma": 70.2}}}, "values": {"mean_surface_energy_J_per_m2": 1.23, "work_function_eV": [4.8, 4.46], "mean_tensile_surface_stress_averaged_over_directions_N_per_m": 2.1, "outer_atoms_move_out_from_slab_middle_A": [{"Ge": 0.06}, {"Ge": 0.18, "Cr": -0.07}], "moment_within_spheres_of_topmost_atoms_μB": [{"Cr": 3.31}, {"Cr": 3.46}], "their_moment_within_spheres_in_the_crystal_μB": [{"Cr": 3.04}, {"Cr": 3.04}]}, "ground_state": {"method": "r²SCAN", "program": "dft", "energy_above_hull_meV_per_atom": 0, "magnetic_order": "antiferromagnetic"}, "notes_on_the_results": {"notes": ["Another cut of this face gives 1.12 J/m², as the mean of its two sides.", "Another cut of this face gives 1.2 J/m².", "The remaining notes are on the crystal's structure and ground state.", "In its magnetic order, a distortion shifts atoms by up to 0.08 Å, which is averaged out in the structure that is given."]}, "run_times": {"this_property": ["The learned potential PET-OMat, first guess at the structure, which DFT may not use (16 atoms): 7 s on 4 vCPUs (Intel Xeon).", "The learned potential PET-OMat, screening and relaxations of candidate slabs, 3 runs (at most 96 atoms): from 84 s (1 face) to 5.2 min (12 faces) on 16 vCPUs (AMD EPYC), summing to 8.9 min.", "r²SCAN relaxation in a fixed cell, 5 runs (spin-polarised, cell with vacuum): from 2.8 min (32 atoms, 40 k-points, 6 steps) to 8.0 min (64 atoms, 20 k-points, 6 steps) on 16 vCPUs (AMD EPYC), summing to 27 min.", "r²SCAN relaxation in a fixed cell (96 atoms, 15 k-points, spin-polarised, cell with vacuum, 6 steps): 8.3 min on 32 vCPUs (AMD EPYC).", "r²SCAN single point, 10 runs (spin-polarised): from 2.2 min (32 atoms, 88 k-points, cell with vacuum) to 7.9 min (32 atoms, 480 k-points) on 16 vCPUs (AMD EPYC), summing to 49 min.", "r²SCAN single point, 2 runs (spin-polarised, cell with vacuum): 3.5 min (64 atoms, 48 k-points) and 15 min (96 atoms, 32 k-points) on 32 vCPUs.", "Together these used 37 vCPU-hours.", "These runs were for 6 cuts of its faces together."]}}